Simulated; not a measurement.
{"formula": "CsCm(SeO4)2", "space_group": "P-3", "property": "electric field gradients and quadrupole couplings", "method": {"name": "r²SCAN", "program": "dft", "known_error": "In our tests on 74 crystals, none a known magnet or with a U, 83 quadrupole couplings lay typically 10% from the measured ones, but small ones can be far off, and in four salts with nearly degenerate d orbitals Fe's Mössbauer splittings were mostly 1.6 to 3 times too large."}, "notes": ["The gradients are for atoms at rest. Vzz is the tensor's principal value of largest size. A coupling is the size of eQVzz/h, for the isotope's tabulated quadrupole moment Q (Stone, IAEA, INDC(NDS)-0833, 2021). A site's number counts its element's sites in the structure's order.", "Spin–orbit coupling is left out, which can move the gradients at and beside Cm. In our tests it moved some heavy elements' by next to nothing, and Bi's in Bi₂Se₃ by over half.", "The gradients are those of the magnetic state, whose order, uneven filling of the orbitals or slight distortion can give a site a gradient or an asymmetry that the structure's symmetry forbids. Where it makes a site's atoms differ, the largest is given. An NQR line leaves out the hyperfine field of that order, which would split it.", "The remaining notes are on the crystal's structure and ground state.", "Nearly all the compounds of Cm from which the hull is built are copies of like elements' compounds, so a missing competing phase is likelier than usual.", "The gap in r²SCAN is typically 20 to 30% too narrow, by our tests.", "With spin–orbit coupling a gap in r²SCAN is usually too narrow, so it needn't be nearer the real one than the gap without.", "r²SCAN can choose the wrong magnetic order, or give one to a crystal that really has none."], "caution": "The crystal's structure or ground state is in some doubt; see the notes after the results.", "structure": {"cell": {"a": 5.518, "c": 9.03}, "sites": [["Cs", "1a", 0, 0, 0], ["Cm", "1b", 0, 0, 0.5], ["Se", "2d", "1/3", "2/3", 0.2752], ["O", "2d", "1/3", "2/3", 0.0962], ["O", "6g", 0.0809, 0.365, 0.3401]], "relaxed_in": "r²SCAN", "starting_structure": "a guess, made by putting other elements into another crystal's structure, with its cell estimated from like compounds, by learned potentials and a fit to DFT's volumes"}, "values": {"sites": {"Cs": {"Vzz_1e21_V_per_m2": 6.05, "asymmetry": 0.0, "isotope": "133Cs", "quadrupole_coupling_size_MHz": 0.502, "highest_NQR_line_MHz": 0.108}, "Cm": {"Vzz_1e21_V_per_m2": null}, "Se": {"Vzz_1e21_V_per_m2": -6.17, "asymmetry": 0.0}, "O1": {"Vzz_1e21_V_per_m2": 18.1, "asymmetry": 0.0, "Vzz_axis": "along c (towards a neighbouring Se)", "isotope": "17O", "quadrupole_coupling_size_MHz": 11.2, "highest_NQR_line_MHz": 3.36}, "O2": {"Vzz_1e21_V_per_m2": 16.7, "asymmetry": 0.02, "Vzz_axis": "towards a neighbouring Se", "isotope": "17O", "quadrupole_coupling_size_MHz": 10.3, "highest_NQR_line_MHz": 3.1}}}, "ground_state": {"method": "r²SCAN", "program": "dft", "energy_above_hull_meV_per_atom": 0, "magnetic_order": "antiferromagnetic", "kind_of_order_is_decided_in_this_method": false}, "notes_on_the_results": {"notes": ["In 10²¹ V/m², Vzz comes out as −17.1 (asymmetry 0.00) at Cm. That isn't given as a value, since the f shell may be partly filled, and this calculation can't be relied on for which of its orbitals are filled.", "By Löwdin's projections, O1's p orbital along the axis of Vzz holds 1.34 electrons, and the two across it 1.78 each on average; O2's p orbital along the axis of Vzz holds 1.38 electrons, and the two across it 1.80 each on average. These counts move charge from anions to cations, so they compare only between sites with like neighbours, and to about 0.03 electron. In our tests such counts followed large changes of a gradient, but not always those of about 10%.", "The remaining notes are on the crystal's structure and ground state.", "The magnetic order is undecided, since the lowest states are too close to rank with confidence.", "The gap depends on the order: in r²SCAN and on the same k-points, another state, with a net moment of 7.0 μB per formula unit, has a gap that is 0.13 eV narrower."]}, "run_times": {"this_property": ["r²SCAN single point with electric field gradients (24 atoms, 96 k-points, spin-polarised): 2.1 min on 16 vCPUs (Intel Xeon).", "r²SCAN single point (24 atoms, 96 k-points, spin-polarised): 2.5 min on 16 vCPUs (Intel Xeon).", "Together these used 74 vCPU-minutes."]}}